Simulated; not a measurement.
{"formula": "Zn2MnTeO6", "space_group": "C2/c", "property": "lattice thermal conductivity", "of": {"temperature_K": 600}, "method": {"name": "the phonons' Boltzmann equation with three-phonon, four-phonon and isotope scattering but none by spins, and wave-like tunnelling between branches, on forces from r²SCAN+U", "program": "The DFT code, phono3py 4.13 and FourPhonon 1.3, with our own scripts for the force constants", "known_error": "In our test of r²SCAN near 300 K on 7 crystals with such strongly damped phonons, it was typically a factor of 1.4 from the measured value, and mostly too low. None of those was a metal or a magnet, or held hydrogen."}, "notes": ["The crystal is taken as perfectly ordered, and any mixing of its elements on one kind of site, as in a solid solution, would usually lower the conductivity, and greatly if their masses differ widely.", "The conductivity is a mean over directions, for the perfect lattice as it is at 0 K, whether or not that survives to this temperature.", "The force constants were fitted to the forces in 70 randomly displaced supercells, with Born charges found by perturbation theory with PBEsol+U, on the crystal as relaxed in that, with a U of 3.9 eV on Mn.", "The forces are those of the antiferromagnetic state that was calculated, at 0 K. Heat that the spins carry is left out, and so is their scattering of phonons. That scattering would lower the lattice's part, above all where the spins are disordered. In our test at 300 K, MnF₂, MnO and MnTe, and NiO and Fe₂O₃ with a U, came out at 0.7 to 1.4 times their measured conductivities, but Cr₂O₃ at 3.4 times.", "The strongest bonds set the cubic forces' share, which says little of a loosely held atom.", "The carriers' medians are weighted by the heat that each mode carries, and that of the free path needn't be the product of the other two. These medians follow whichever modes still carry the heat, so more scattering can raise them.", "Branches are counted from the lowest at each wavevector.", "The phonons' mesh has 350 wavevectors, and a listed mode's share of the heat is that of all its equivalent wavevectors together. The modes nearest Γ also stand for the longer waves that the mesh misses, so their shares, and those of the lowest frequencies, depend on the mesh.", "Tunnelling between branches is in the conductivity, and is left out of the shares of the heat and of the medians.", "The heat capacity and the diffusivity too are the vibrations' alone.", "Wavevectors q are in the reciprocal axes of the conventional cell.", "The values leave out spin–orbit coupling.", "The remaining notes are on the crystal's structure and ground state.", "In our tests on oxides of divalent Mn or Ni, the gap in r²SCAN with a U was mostly too narrow, by up to 1.8 eV.", "r²SCAN+U can choose the wrong magnetic order, or give one to a crystal that really has none."], "caution": "Some of these results are doubtful; see the notes after them.", "structure": {"cell": {"a": 9.602, "b": 9.184, "c": 5.418, "beta": 97.12}, "sites": [["Zn", "8f", 0.1822, 0.097, 0.2984], ["Mn", "4e", 0, 0.4146, 0.25], ["Te", "4e", 0, 0.768, 0.25], ["O", "8f", 0.1032, 0.2461, 0.0734], ["O", "8f", 0.1126, 0.3931, 0.6337], ["O", "8f", 0.1264, 0.0906, 0.6381]], "relaxed_in": "r²SCAN+U (U = 1.7 eV on Mn)", "starting_structure": "a calculated one from the Alexandria database"}, "values": {"conductivity_W_per_m_K": 4.3, "conductivity_by_axis_W_per_m_K": {"a": 3.5, "b": 4.5, "c": 5.1}, "principal_conductivities_W_per_m_K": [3.4, 4.5, 5.1], "isotopically_pure_conductivity_W_per_m_K": 4.4, "conductivity_in_100_nm_grains_W_per_m_K": 2.9, "conductivity_by_axis_within_one_100_nm_grain_W_per_m_K": {"a": 2.2, "b": 3.1, "c": 3.6}, "frequency_below_which_heat_is_carried_in_100_nm_grains_cm-1": {"50%": 62, "90%": 163}, "percent_of_heat_by_the_lowest_three_branches_in_100_nm_grains": 74, "lattice_thermal_diffusivity_mm2_per_s": 1.3, "isochoric_heat_capacity_MJ_per_m3_K": 3.24, "heat_carriers": {"median_free_path_nm": 45, "median_speed_km_per_s": 2.9, "median_lifetime_ps": 11, "percent_of_heat_capacity_that_carries_half_the_heat": 0.36}, "frequency_below_which_heat_is_carried_cm-1": {"50%": 51, "90%": 119}, "percent_of_heat_by_frequency_cm-1": {"0 to 20": 7, "20 to 40": 24, "40 to 60": 31, "60 to 80": 19, "80 to 100": 6, "100 to 120": 4, "120 to 140": 2, "140 to 160": 1, "160 to 180": 1, "180 to 200": 1, "over 200": 5}, "percent_of_heat_by_branch": {"1": 28, "2": 33, "3": 21, "4": 2, "5": 1, "6": 3, "7 to 60": 11}, "modes_that_carry_the_most_heat": [{"branch": 3, "at": "q = (1/5, 0, 0)", "equivalent_wavevectors": 2, "frequency_cm-1": 41, "speed_km_per_s": 5.7, "lifetime_ps": 28, "percent_of_heat": 3.8}, {"branch": 2, "at": "q = (0, 1/5, 0)", "equivalent_wavevectors": 2, "frequency_cm-1": 24, "speed_km_per_s": 3.3, "lifetime_ps": 72, "percent_of_heat": 3.5}, {"branch": 3, "at": "q = (0, 1/5, 0)", "equivalent_wavevectors": 2, "frequency_cm-1": 47, "speed_km_per_s": 6.4, "lifetime_ps": 19, "percent_of_heat": 3.4}, {"branch": 2, "at": "q = (1/5, 1/5, 0)", "equivalent_wavevectors": 4, "frequency_cm-1": 32, "speed_km_per_s": 3.2, "lifetime_ps": 37, "percent_of_heat": 2.9}, {"branch": 2, "at": "q = (1/5, 0, 0)", "equivalent_wavevectors": 2, "frequency_cm-1": 18, "speed_km_per_s": 2.6, "lifetime_ps": 100, "percent_of_heat": 2.8}, {"branch": 2, "at": "q = (0, 0, 1/7)", "equivalent_wavevectors": 2, "frequency_cm-1": 30, "speed_km_per_s": 3.3, "lifetime_ps": 46, "percent_of_heat": 2.8}, {"branch": 1, "at": "q = (1/5, 1/5, 0)", "equivalent_wavevectors": 4, "frequency_cm-1": 29, "speed_km_per_s": 3.1, "lifetime_ps": 39, "percent_of_heat": 2.8}, {"branch": 3, "at": "q = (1/5, 1/5, 0)", "equivalent_wavevectors": 4, "frequency_cm-1": 58, "speed_km_per_s": 5.4, "lifetime_ps": 12, "percent_of_heat": 2.6}], "heat_capacity_weighted_anharmonic_linewidth_percent_of_frequency": 4.2, "cubic_forces_at_classical_thermal_displacements_percent_of_harmonic": 22, "four_phonon_percent_of_heat_carrying_phonons_scattering": 10, "tunnelling_percent_of_conductivity": 12}, "ground_state": {"method": "r²SCAN+U", "program": "dft", "energy_above_hull_meV_per_atom": 13, "magnetic_order": "antiferromagnetic"}, "notes_on_the_results": {"notes": ["The direction of the lowest principal value lies 8° from the normal to b and c.", "The conductivity would be 10% higher without four-phonon scattering, and unchanged in the relaxation-time approximation.", "Our own correction for the longest sound waves, which phono3py's mesh samples poorly, gives 17% of the conductivity.", "The grains' walls are taken to scatter every phonon. The conductivity in grains includes 0.52 W/(m K) of tunnelling, which was calculated again with the walls' scattering added to the modes' widths. The values by axis within one grain include tunnelling.", "Tunnelling isn't calculated again for the mean values without four-phonon scattering and with one isotope of each element, but is held at 0.52 W/(m K).", "By the fitted force constants, the lowest optical mode at Γ is 84 cm⁻¹, with 43% of its kinetic energy on Zn, 24% on Mn, 22% on Te and 10% on O; and the lowest mode of the waves that double the cell, at the zone-boundary point q = (1, 0, 0), is 59 cm⁻¹, moving the atoms mostly along c, with 32% of its kinetic energy on Te, 32% on Zn, 21% on O and 15% on Mn. A mode can be low because its atoms are heavy, so these shares needn't show which atom is held most loosely.", "At 600 K its phonons are strongly damped. Heat then also shifts their frequencies, which is left out, and can change the value by a third or more.", "A separate calculation of its harmonic spectrum, by frozen waves, found no imaginary mode at its own wavevectors."]}, "run_times": {"this_property": ["Drawing of randomly displaced supercells: 2 s on 4 vCPUs (AMD EPYC).", "r²SCAN+U single point, 74 runs (spin-polarised): from 16 s (60 atoms, 2×2×2 k-mesh) to 71 s (100 atoms, 9 k-points) on 16 vCPUs (AMD EPYC), summing to 44 min.", "PBEsol+U single point (20 atoms, 48 k-points, spin-polarised): 17 s on 4 vCPUs (AMD EPYC).", "PBEsol+U single point, 2 runs (20 atoms, spin-polarised): 22 s (160 k-points) and 27 s (192 k-points) on 16 vCPUs (AMD EPYC).", "PBEsol+U relaxation (20 atoms, 90 k-points, spin-polarised, 5 steps): 22 s on 16 vCPUs (AMD EPYC).", "PBEsol+U single point with band energies, 2 runs (20 atoms, 160 k-points, spin-polarised): 20 s (bands at 10 k-points) and 52 s (bands at 162 k-points) on 16 vCPUs (AMD EPYC).", "PBEsol+U DFPT permittivity and Born charges with their ground state (20 atoms, 160 k-points, further k-points of its own for the field's response, spin-polarised): 2.9 min on 16 vCPUs (AMD EPYC).", "phono3py and FourPhonon, phonon Boltzmann transport with three-phonon scattering and randomly sampled four-phonon processes, after a fit of force constants to given forces (20 atoms, 350 three-phonon q-points): 5.5 min on 16 vCPUs (AMD EPYC).", "Together these used 15 vCPU-hours."]}}